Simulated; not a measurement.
{"formula": "Li4SrN2", "space_group": "I4_1/amd", "property": "Seebeck coefficient against doping and temperature", "of": {"carriers": "electrons"}, "method": {"name": "Boltzmann equation at a constant relaxation time, on HSE06's bands with spin–orbit coupling, as our own script fitted them to its levels and r²SCAN's", "program": "The DFT code and BoltzTraP2 26.3.1", "known_error": "In our only tests with gaps over 1 eV in r²SCAN, on three oxides and TiCoSb, whose gaps reach 2.2 eV, it fell short of all 14 measured coefficients, typically by a third. Our checks add no k-points between the lines that a note describes, so a value can occasionally be off by several times what they show, above all where many bands cross near an edge, as in a supercell."}, "notes": ["Each mass is that of one parabolic band with as many electrons and the same conductivity or Seebeck coefficient.", "The values without an axis are for grains of all orientations side by side.", "While one sign of carrier conducts, the coefficient depends on how the relaxation time changes with energy, and not on its length. The second set of values has scattering in proportion to the density of states, which in doped crystals missed measurements by more, nearly always falling short, and sometimes had the wrong sign.", "Doping only moves the Fermi level in the static crystal's bands, which is crude at 10²¹ per cm³. Phonon drag and polarons are left out, and whether the crystal can be so doped or so heated isn't calculated.", "The remaining notes are on the crystal's structure and ground state.", "The gap in r²SCAN is typically 20 to 30% too narrow, by our tests."], "caution": "Some of these results are doubtful; see the notes after them.", "structure": {"origin_choice": 2, "cell": {"a": 3.797, "c": 26.859}, "sites": [["Li", "8e", 0, 0.25, 0.3029], ["Li", "8e", 0, 0.25, 0.7711], ["Sr", "4a", 0, 0.75, 0.125], ["N", "8e", 0, 0.25, 0.0567]], "relaxed_in": "r²SCAN", "starting_structure": "a calculated one from the Materials Project"}, "values": {"net_doping_per_cm3": [1e+18, 1e+19, 1e+20, 1e+21], "seebeck_coefficient_microvolt_per_K": {"300 K": [-339, -156, -44, null], "600 K": [-430, -238, -86, null], "900 K": [-489, -294, -131, null]}, "seebeck_coefficient_with_scattering_by_density_of_states_microvolt_per_K": {"300 K": [-294, -118, -24, null], "600 K": [-380, -190, -48, null], "900 K": [-431, -237, -71, null]}, "seebeck_coefficient_by_axis_microvolt_per_K": {"a": {"300 K": [-340, -157, -44, null], "600 K": [-431, -238, -88, null], "900 K": [-491, -297, -136, null]}, "c": {"300 K": [-339, -156, -44, null], "600 K": [-429, -237, -84, null], "900 K": [-485, -290, -122, null]}}, "conductivity_over_relaxation_time_1e18_per_ohm_m_s": {"300 K": [0.092, 0.9, 8.1, null], "600 K": [0.088, 0.87, 7.9, null], "900 K": [0.083, 0.83, 7.6, null]}, "conductivity_over_relaxation_time_by_axis_1e18_per_ohm_m_s": {"a": {"300 K": [0.084, 0.83, 7.5, null], "600 K": [0.081, 0.8, 7.3, null], "900 K": [0.077, 0.76, 7.1, null]}, "c": {"300 K": [0.11, 1.1, 9.3, null], "600 K": [0.1, 1.0, 9.1, null], "900 K": [0.096, 0.95, 8.6, null]}}, "fermi_level_above_the_conduction_band_bottom_eV": {"300 K": [-0.03, 0.04, 0.24, null], "600 K": [-0.13, 0.0, 0.23, null], "900 K": [-0.24, -0.05, 0.21, null]}, "conductivity_mass_in_electron_masses": {"300 K": [0.31, 0.31, 0.35, null], "600 K": [0.32, 0.32, 0.36, null], "900 K": [0.34, 0.34, 0.37, null]}, "seebeck_mass_in_electron_masses": {"300 K": [0.3, 0.3, 0.32, null], "600 K": [0.31, 0.31, 0.33, null], "900 K": [0.32, 0.32, 0.36, null]}, "highest_power_factor_over_relaxation_time_1e10_W_per_m_K2_s": {"300 K": 2.5, "600 K": 11, "900 K": 23}, "doping_at_that_power_factor_per_cm3": {"300 K": 4e+20, "600 K": 4e+20, "900 K": 5e+20}, "seebeck_coefficient_at_that_power_factor_microvolt_per_K": {"300 K": -32, "600 K": -65, "900 K": -90}, "with_a_coefficient_of_at_least_100_microvolt_per_K": {"highest_power_factor_over_relaxation_time_1e10_W_per_m_K2_s": {"300 K": 2.3, "600 K": 6.3, "900 K": 16}, "doping_at_that_power_factor_per_cm3": {"300 K": 1e+19, "600 K": 4e+19, "900 K": 2e+20}, "seebeck_coefficient_at_that_power_factor_microvolt_per_K": {"300 K": -131, "600 K": -130, "900 K": -100}}, "gap_of_these_bands_eV": 1.83}, "ground_state": {"method": "r²SCAN", "program": "dft", "energy_above_hull_meV_per_atom": 0, "magnetic_order": "none"}, "notes_on_the_results": {"notes": ["The bands are r²SCAN's, corrected by a fit to HSE06's own levels at 41 k-points. Near the edges the fit misses a point that is left out of it by about 4 meV, on average.", "The bands have a gap of 1.83 eV, against a gap of 1.33 eV in r²SCAN with spin–orbit coupling.", "The sums count the calculated bands' states within 1.2 eV of the band edges, with BoltzTraP2's limit on the Fermi function's argument (fd._FD_XMAX) set to 60. For the second set, our script finds the mean squared velocity at each energy in bins of 0.005 meV, on up to eight randomly shifted k-meshes.", "BoltzTraP2 interpolated the bands from 355 k-points that symmetry leaves distinct, and misses further points near the edges by about 1 meV. The crystal's lattice planes lie up to 13.4 Å apart, so each k-point near a band edge was put on a line of 16 across the zone, at right angles to those planes. As a check, the sums were repeated with lines of half as many, and with a Fourier series that is smoother from one line to the next, each time with other random shifts. That changes the given tables of Seebeck coefficients and conductivities by 2% or less, with a coefficient's size taken as at least 86 μV/K and at most 500.", "A null Seebeck coefficient at one doping is where the Fermi level would lie over 0.5 eV beyond the gap, which wasn't calculated.", "The highest power factor is sought among the dopings of 10¹⁷ to 10²¹ per cm³ that give the coefficient the carriers' own sign, and leave the Fermi level within 0.5 eV of the gap. At 300, 600 and 900 K it is still rising at one of those limits. At 300, 600 and 900 K its coefficient is under 100 μV/K in size, so the carriers' own conduction of heat would leave a poor thermoelectric."]}, "run_times": {"this_property": ["r²SCAN+SOC single point with band energies, 4 runs (14 atoms, 49 k-points): from 7 s (bands at 16 k-points) to 17 s (bands at 75 k-points) on 16 vCPUs (Intel Xeon), summing to 42 s.", "r²SCAN+SOC single point with band energies (14 atoms, 49 k-points, bands at 4 k-points): 15 s on 4 vCPUs (Intel Xeon).", "Gaussian-process model of a hybrid's correction to the bands, 3 runs: 1 to 2 s each on 4 vCPUs (AMD EPYC), summing to 4 s.", "HSE06+SOC single point with band energies, 2 runs (14 atoms, 49 k-points, light settings): 76 s (bands at 13 k-points) and 87 s (bands at 18 k-points) on 16 vCPUs (Intel Xeon).", "r²SCAN+SOC single point with band energies, 2 runs (14 atoms, 49 k-points, bands at 140 k-points): 53 to 57 s each on 16 vCPUs (Intel Xeon).", "BoltzTraP2, band interpolation and Boltzmann transport, 3 runs (14 atoms, 14 bands): from 21 s (195 irreducible k-points) to 31 s (355 irreducible k-points) on 4 vCPUs (AMD EPYC), summing to 82 s.", "Together these used 91 vCPU-minutes."]}}